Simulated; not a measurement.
{"formula": "Cs2CePmS4", "space_group": "P2/m", "property": "relaxed structure and formation energy", "method": {"name": "r²SCAN+rVV10", "program": "our DFT code", "known_error": "On compounds with a large volume per atom in our tests, it missed measured formation enthalpies by 0.06 eV per atom and volumes by 1.7% on average. Its competing phases and elements may have used any of our builds. Put on one zero, their energies agreed within 0.13 meV per atom in nine of ten, but about one magnetic run in fifty ended in another state."}, "notes": ["A learned potential took the relaxation's first steps, and DFT finished it. No distortion of lower symmetry was looked for, except any that an order of spins or orbitals brings, so the crystal may be unstable against one.", "The hull is built from a list of measured and predicted phases of these elements, in the same method. Most of those were relaxed by a learned potential and then loosely by DFT, which in a few left the potential's cell as it was.", "The density takes Pm's mass number as 145.", "A label such as Cs1 counts that element's sites, in the structure's order.", "The formation energy is relative to bcc Cs, fcc Ce, double hcp Pm and orthorhombic S₈.", "Our list of phases has no other structure of this formula, so none was compared.", "Pm is calculated as trivalent, with its 4f electrons held in the core, so their moment and levels are left out. Its PAW file is pslibrary's, regenerated with an added f projector that was set by agreement with VASP.", "Holding 4f in the core leaves false steps in formation energy from one lanthanide to the next. The energy above the hull mostly cancels these steps. r²SCAN leaves the 4f electron of trivalent Ce at the Fermi level, which can make an insulator a metal. A partly filled 4f shell has several states in r²SCAN, and a calculation can end in one that is up to 0.1 eV per atom above the lowest. A frozen 4f shell overstates the lanthanides' contraction. In our r²SCAN tests against measured cells, insulators' volumes were typically 2% too large with Pr or Nd and 1 to 2% too small with Dy to Tm, against 0.5% too large with Y, La or Lu.", "Promethium has no stable isotope, so this crystal is radioactive.", "Beside the open 4f shell of trivalent Ce, Eu or Yb, the gap in r²SCAN+rVV10 usually opens at the 4f levels, and was 4 to 8 times too narrow in our tests on five oxides.", "r²SCAN+rVV10 can choose the wrong magnetic order, or give one to a crystal that really has none.", "The moment on Ce is the spin alone, without the orbital moment, which opposes the spin and is usually larger."], "caution": "Some of these results are doubtful; see the notes after them.", "structure": {"cell": {"a": 7.303, "b": 4.216, "c": 8.394, "beta": 106.84}, "sites": [["Cs", "1a", 0, 0, 0], ["Cs", "1e", 0.5, 0.5, 0], ["Ce", "1f", 0, 0.5, 0.5], ["Pm", "1g", 0.5, 0, 0.5], ["S", "2m", 0.2323, 0, 0.6878], ["S", "2n", 0.2737, 0.5, 0.3126]], "relaxed_in": "r²SCAN+rVV10", "before_relaxation": {"source": "a calculated one from the Alexandria database", "space_group": "P2/m", "cell": {"a": 7.355, "b": 4.25, "c": 8.435, "beta": 106.89}, "sites": [["Cs", "1a", 0, 0, 0], ["Cs", "1e", 0.5, 0.5, 0], ["Ce", "1f", 0, 0.5, 0.5], ["Pm", "1g", 0.5, 0, 0.5], ["S", "2m", 0.2296, 0, 0.685], ["S", "2n", 0.273, 0.5, 0.3148]]}}, "values": {"formation_energy_eV_per_atom": -2.137, "energy_above_hull_meV_per_atom": 3, "band_gap_eV": 0.55, "gap_is_direct": true, "least_direct_gap_eV": 0.55, "density_g_per_cm3": 4.56, "volume_Å3_per_atom": 30.92, "magnetic_order_without_the_4f_moments_of_Pm": "ferromagnetic", "kind_of_order_is_decided_in_this_method": false, "net_moment_without_the_4f_moments_of_Pm_μB_per_formula_unit": 1.0, "dimensions_of_bonding": 3, "is_polar": false, "nearest_neighbours_Å": {"Pm–S": 2.84, "Ce–S": 2.87, "Cs–S": 3.48}, "neighbours": {"Cs1": "6 S (4 at 3.50 and 2 at 3.51 Å)", "Cs2": "6 S (2 at 3.48 and 4 at 3.49 Å)", "Ce": "6 S (4 at 2.87 and 2 at 2.88 Å) [CeS₆ octahedron, angles 85 to 95°]", "Pm": "6 S (2 at 2.84 and 4 at 2.85 Å) [PmS₆ octahedron, angles 85 to 95°]", "S1": "1 Pm at 2.84 Å, 2 Ce at 2.87 Å and 3 Cs (2 at 3.49 and 1 at 3.51 Å)", "S2": "2 Pm at 2.85 Å, 1 Ce at 2.88 Å and 3 Cs (1 at 3.48 and 2 at 3.50 Å)"}, "lowest_mixture_of_other_formulas": [{"formula": "CsPmS2", "space_group": "P6_3/mmc", "share_of_atoms": 0.5, "formation_energy_eV_per_atom": -2.147, "structure_is_by_analogy": true}, {"formula": "CsCeS2", "space_group": "P6_3/mmc", "share_of_atoms": 0.5, "formation_energy_eV_per_atom": -2.132, "structure_is_by_analogy": true}], "energy_above_that_mixture_meV_per_atom": 3}, "notes_on_the_results": {"notes": ["Through its 6 S, Ce shares edges with 2 Ce and 4 Pm. Through its 6 S, Pm shares edges with 4 Ce and 2 Pm. That count leaves out Cs.", "The magnetic order is undecided, since the lowest states are too close to rank with confidence.", "The gap depends on the order: in r²SCAN+rVV10 and on the same k-points, another state, with opposed spins and no net moment, has a gap that is 0.06 eV wider.", "The band gap is direct, at the zone-boundary point k = (0.5, 0.5, −0.5). Both edges of the gap belong to the majority spin. Here k is in the reciprocal axes of the conventional cell."]}, "run_times": {"relaxation_and_ground_state": ["The learned potential PET-OMat, first guess at the structure, which DFT may not use (8 atoms): 7 s on 4 vCPUs (Intel Xeon).", "Our DFT code, r²SCAN+rVV10 single point, 2 runs (8 atoms): 10 s (72 k-points, light settings) and 38 s (36 k-points, spin-polarised) on 4 vCPUs (Intel Xeon).", "Our DFT code, r²SCAN+rVV10 single point, 8 runs (16 atoms, spin-polarised): from 13 s (48 k-points, light settings) to 31 s (80 k-points) on 16 vCPUs (Intel Xeon), summing to 2.4 min.", "Our DFT code, r²SCAN+rVV10 relaxation (8 atoms, 72 k-points, spin-polarised, 4 steps): 79 s on 16 vCPUs (Intel Xeon).", "Our DFT code, r²SCAN+rVV10 single point, 3 runs (8 atoms, spin-polarised): from 26 s (96 k-points, light settings) to 42 s (160 k-points) on 16 vCPUs, summing to 96 s.", "Our DFT code, r²SCAN+rVV10 single point, 3 runs (8 atoms, spin-polarised, light settings): from 50 s (72 k-points) to 85 s (80 k-points) on 4 vCPUs (Intel Xeon), summing to 3.7 min.", "Our DFT code, r²SCAN+rVV10 single point with band energies, 2 runs (8 atoms, 160 k-points, spin-polarised): 33 s (bands at 165 k-points) and 44 s (bands at 16 k-points) on 16 vCPUs (Intel Xeon).", "Together these used 2.1 vCPU-hours."]}}